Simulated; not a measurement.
{"formula": "Ni5Cu", "space_group": "Amm2", "property": "orbital make-up of the electronic states", "method": {"name": "r²SCAN, with Löwdin's projections of the states", "program": "our DFT code", "known_error": "In our tests on 61 crystals, our DFT code and VASP agreed within 0.05 eV on a centre and 1 point on a share nine times in ten, but another choice of orbitals often changes a share by 10 to 60% of itself, and typically moves a centre by 0.1 eV, or by 0.3 for an early metal's d and 0.7 for a metal's p."}, "notes": ["Our DFT code projects the states on free atoms' orbitals, made orthogonal by Löwdin's method, and our own script averages over energy, so counts and shares are approximate.", "A shell's centre is the mean energy of the middle 80% of its filled states, over all its element's atoms, and its marks are the means around their 10% and 90% points. Its count includes its share of the bonds, so a formally empty shell has one too.", "Energies are from the Fermi level, and states are counted down to −12 eV. A shell may have gaps between its marks, so its centre is a mean and needn't be a level. Weight in a distant band can pull a mark far out, and the centre too.", "Densities of states are of both spins, and are converged to about 5%, except beside narrow peaks and in dips. Those at the Fermi level are averaged over about 0.1 eV, so beside a steep edge they take in its tail.", "The rest of the states lies in shells that aren't named, such as most elements' outer s, or in no orbital, as between the atoms. Most metals' empty p shells aren't projected on, so their neighbours' counts and shares take in part of that weight.", "The remaining notes are on the crystal's structure and ground state.", "r²SCAN can give a metal moments that are too large, or that the real one lacks, and can choose the wrong order."], "caution": "The crystal's structure or ground state is in some doubt; see the notes after the results.", "values": {"filled_shells": {"Ni 3d": {"electrons_per_atom": 8.8, "centre_eV": -2.23, "lower_mark_eV": -4.3, "upper_mark_eV": -0.7}, "Cu 3d": {"electrons_per_atom": 9.8, "centre_eV": -3.06, "lower_mark_eV": -4.6, "upper_mark_eV": -1.3}}, "states_at_the_fermi_level_per_eV_per_atom": 1.26, "mean_states_per_eV_per_atom_in_ranges_from_the_fermi_level": {"−1.5 to 0 eV": 1.86, "−0.3 to 0 eV": 1.24, "0 to 0.3 eV": 1.38, "0 to 1.5 eV": 0.61}, "shares_at_the_fermi_level_percent": {"Ni 3d": 90, "Cu 3d": 3, "the rest": 8}, "states_at_the_fermi_level_per_eV_per_atom_of_its_element": {"Ni 3d": 1.35, "Cu 3d": 0.2}}, "structure": {"cell": {"a": 4.06, "b": 2.463, "c": 12.816}, "sites": [["Ni", "2a", 0, 0, 0], ["Ni", "2a", 0, 0, 0.3316], ["Ni", "2a", 0, 0, 0.6646], ["Ni", "2b", 0.5, 0, 0.1125], ["Ni", "2b", 0.5, 0, 0.7748], ["Cu", "2b", 0.5, 0, 0.4432]], "relaxed_in": "r²SCAN", "starting_structure": "a calculated one from the Alexandria database"}, "ground_state": {"method": "r²SCAN", "program": "our DFT code", "energy_above_hull_meV_per_atom": 62, "magnetic_order": "ferromagnetic"}, "notes_on_the_results": {"notes": ["Within 1.5 eV of the Fermi level the density of states, per eV and atom and averaged over about 0.1 eV, is highest (3.23) at −1.05 eV. Within 1.5 eV of the Fermi level it is lowest (0.29) at the upper end of that range.", "The remaining notes are on the crystal's structure and ground state.", "Another structure of this formula, one from Alexandria in space group P4/mmm, lies 38 meV per atom below the crystal."]}, "run_times": {"this_property": ["Our DFT code, r²SCAN single point with density of states (6 atoms, 2,025 k-points, 11,664-point k-mesh for the density of states, spin-polarised): 5.2 min on 16 vCPUs (Intel Xeon)."]}}